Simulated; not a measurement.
{"formula": "FeSi4As4", "space_group": "P1", "property": "point defect", "of": {"defect": "interstitial H"}, "method": {"name": "HSE06 supercell at one k-point, with the atoms held where r²SCAN left them after a search in PBEsol, and corrected for its size", "program": "VASP 6.6.1, with our DFT code for the band gap and the permittivities, and pydefect 0.10.1 for the correction", "known_error": "Hydrogen's levels were 0.09 eV from measured ones on average in eight semiconductors."}, "notes": ["Charges from +1 to −1 were calculated, in a supercell of 54 atoms whose images lie 9.8 Å apart. There, at one mean-value k-point, away from Γ, VASP relaxed 14 defect structures with PBEsol, and then, with r²SCAN, the best at each charge that the defect held. A relaxation stops, often at its first step in the second functional, once it is predicted to gain under 4 meV more in the first or 8 meV in the second, and that gain is counted. One that runs out of steps may have up to 50 meV left. The size correction (after Kumagai and Oba) uses a static permittivity of 18 to 21 by axis.", "Only its likeliest places were calculated, so a lower one may have been missed. Only the nearest neighbours are listed, so longer bonds may be left out.", "HSE06 may make the gap of a non-magnetic compound of Fe far too wide, as it does pyrite's by over 1 eV, so levels may lie nearer one edge or both than is given.", "The remaining notes are on the crystal's structure and ground state.", "r²SCAN puts the magnetic metals Cr, Fe and Co too low in energy beside many of their compounds, so one that has been made can seem unstable, most of all where that element is among its competing phases.", "The gap in r²SCAN is typically 20 to 30% too narrow, by our tests."], "structure": {"cell": {"a": 5.073, "b": 5.781, "c": 6.3, "alpha": 85.16, "beta": 68.42, "gamma": 70.17}, "sites": [["Fe", "1a", 0, 0, 0], ["Si", "1a", 0.2402, 0.3536, 0.4351], ["Si", "1a", 0.3345, 0.6206, 0.8926], ["Si", "1a", 0.6936, 0.7943, 0.2132], ["Si", "1a", 0.8551, 0.98, 0.7082], ["As", "1a", 0.1617, 0.0223, 0.3142], ["As", "1a", 0.3335, 0.2321, 0.7744], ["As", "1a", 0.6372, 0.4163, 0.1194], ["As", "1a", 0.7621, 0.6573, 0.5694]], "relaxed_in": "r²SCAN", "starting_structure": "a calculated one from the Alexandria database"}, "values": {"host_band_gap_eV": 1.75}, "ground_state": {"method": "r²SCAN", "program": "our DFT code", "energy_above_hull_meV_per_atom": 82, "magnetic_order": "none"}, "notes_on_the_results": {"notes": ["VASP then ran HSE06 on three of the defect's structures and on the perfect cell, with the atoms held. Those are the states that were stable in r²SCAN or might become so, and the hybrid hasn't tested any other charge. The valence-band top is the perfect cell's highest level, moved by r²SCAN's step from its k-point to the true top, and the gap of 1.7 eV is HSE06's by our DFT code.", "As the Fermi level rises through the gap, the defect's charge goes from +1 to −1. (+1/−1) lies 1.39 eV above the valence-band top and 0.35 eV below the conduction-band bottom. It takes more than one electron at once (negative U), and there the charge 0 lies 0.22 eV higher.", "Counting from the valence-band top, the study from r²SCAN's energies, in the same gap, has (+1/−1) at 1.45 eV.", "At a charge of +1, it has 1 Fe at 1.49 Å. At a charge of −1, it has 1 Si at 1.58 Å."]}, "run_times": {"this_property": ["Our DFT code, r²SCAN single point (9 atoms, 75 k-points): 14 s on 4 vCPUs (AMD EPYC).", "Our DFT code, HSE06 single point with band energies (9 atoms, 120 k-points, bands at 8 k-points): 4.3 min on 16 vCPUs (AMD EPYC).", "Our DFT code, r²SCAN single point with band energies (9 atoms, 150 k-points, bands at 4 k-points): 14 s on 4 vCPUs (AMD EPYC).", "Our DFT code, r²SCAN DFPT Γ-point phonons, permittivity and Born charges with their ground state (9 atoms, 150 k-points, further k-points of its own for the field's response): 55 s on 16 vCPUs (AMD EPYC).", "pydefect, finite-size charge corrections, 16 runs: 2 to 3 s each on 4 vCPUs (AMD EPYC), summing to 33 s.", "Its runs, timed or not, include those on the perfect crystal, and the semilocal search for the defect's structures."]}}